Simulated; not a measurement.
{"formula": "ZnV4S8", "space_group": "F-43m", "property": "relaxed structure and formation energy", "method": {"name": "r²SCAN", "program": "dft", "known_error": "On compounds other than oxides and halides in our tests, it missed measured formation enthalpies by 0.06 eV per atom and volumes by 1.6% on average. Its competing phases and elements may have used any of our builds. Put on one zero, their energies agreed within 0.13 meV per atom in nine of ten, but about one magnetic run in fifty ended in another state."}, "notes": ["A learned potential took the relaxation's first steps, and DFT finished it. No distortion of lower symmetry was looked for, except any that an order of spins or orbitals brings, so the crystal may be unstable against one.", "The hull is built from a list of measured and predicted phases of these elements, in the same method. Most of those were relaxed by a learned potential and then loosely by DFT, which in a few left the potential's cell as it was.", "In our tests the cohesive energies of 22 transition metals missed by 0.4 eV per atom on average, and a compound carries its elements' errors in proportion.", "A label such as S1 counts that element's sites, in the structure's order.", "The formation energy is relative to hcp Zn, bcc V and orthorhombic S₈.", "r²SCAN can choose the wrong magnetic order, or give one to a crystal that really has none."], "caution": "Some of these results are doubtful; see the notes after them.", "structure": {"cell": {"a": 9.764}, "sites": [["Zn", "4a", 0, 0, 0], ["V", "16e", 0.3889, 0.3889, 0.3889], ["S", "16e", 0.1358, 0.1358, 0.1358], ["S", "16e", 0.6258, 0.6258, 0.6258]], "relaxed_in": "r²SCAN", "before_relaxation": {"source": "a calculated one from the Alexandria database", "space_group": "F-43m", "cell": {"a": 9.651}, "sites": [["Zn", "4a", 0, 0, 0], ["V", "16e", 0.3942, 0.3942, 0.3942], ["S", "16e", 0.1377, 0.1377, 0.1377], ["S", "16e", 0.6289, 0.6289, 0.6289]]}}, "values": {"formation_energy_eV_per_atom": -1.136, "energy_above_hull_meV_per_atom": 0, "cohesive_energy_eV_per_atom": 4.51, "band_gap_eV": 0.65, "gap_is_direct": false, "least_direct_gap_eV": 0.69, "density_g_per_cm3": 3.75, "volume_Å3_per_atom": 17.9, "magnetic_order": "ferromagnetic", "kind_of_order_is_decided_in_this_method": true, "net_moment_μB_per_formula_unit": 6.0, "dimensions_of_bonding": 3, "is_polar": false, "nearest_neighbours_Å": {"Zn–S": 2.3, "V–S": 2.32}, "neighbours": {"Zn": "4 S at 2.30 Å [ZnS₄ tetrahedron]", "V": "6 S (3 at 2.32 and 3 at 2.49 Å) and 3 V at 3.07 Å [VS₆ octahedron, angles 78 to 97°]", "S1": "1 Zn at 2.30 Å and 3 V at 2.49 Å", "S2": "3 V at 2.32 Å"}, "lowest_mixture_of_other_formulas": [{"formula": "V5S8", "space_group": "C2/m", "share_of_atoms": 0.75, "formation_energy_eV_per_atom": -1.2, "structure_is_from": "the Materials Project"}, {"formula": "ZnS", "space_group": "F-43m", "share_of_atoms": 0.154, "formation_energy_eV_per_atom": -0.982, "structure_is_from": "the Materials Project"}, {"formula": "VS4", "space_group": "C2/c", "share_of_atoms": 0.096, "formation_energy_eV_per_atom": -0.657, "structure_is_from": "the Materials Project"}], "energy_above_that_mixture_meV_per_atom": -22}, "notes_on_the_results": {"notes": ["Through its 4 S, Zn shares corners with 12 V. Through its 6 S, V shares edges with 6 V, and corners with 3 Zn.", "Another structure of this formula, one from the Materials Project in space group R-3m, lies 150 meV per atom above the crystal.", "The band gap runs from the top of the valence bands at X in the majority spin to the bottom of the conduction bands at Γ in the other. The least direct gap within one spin lies at Γ.", "Without a U, the gap in r²SCAN of a compound with moments on an open d shell can be several times too narrow."]}, "run_times": {"relaxation_and_ground_state": ["The learned potential PET-OMat, first guess at the structure, which DFT may not use (13 atoms): 9 s on 4 vCPUs (AMD EPYC).", "r²SCAN single point, 6 runs (13 atoms): from 8 s (5×5×5 k-mesh, light settings) to 18 s (6×6×6 k-mesh, spin-polarised) on 4 vCPUs (AMD EPYC), summing to 72 s.", "r²SCAN single point, 3 runs (26 atoms, spin-polarised): from 8 s (64 k-points, light settings) to 16 s (108 k-points) on 16 vCPUs (AMD EPYC), summing to 34 s.", "r²SCAN relaxation, 2 runs (spin-polarised, 5 steps): 10 s (13 atoms, 5×5×5 k-mesh) and 25 s (26 atoms, 108 k-points) on 16 vCPUs (AMD EPYC).", "r²SCAN single point (13 atoms, 5×5×5 k-mesh, spin-polarised, light settings): 46 s on 4 vCPUs (AMD EPYC).", "r²SCAN single point, 2 runs (26 atoms, 54 k-points, spin-polarised, light settings): 15 to 24 s each on 16 vCPUs.", "r²SCAN single point with band energies (13 atoms, 6×6×6 k-mesh, bands at 29 k-points, spin-polarised): 11 s on 16 vCPUs (AMD EPYC).", "r²SCAN single point with band energies (13 atoms, 6×6×6 k-mesh, bands at 12 k-points, spin-polarised): 25 s on 4 vCPUs (AMD EPYC).", "Together these used 42 vCPU-minutes."]}}